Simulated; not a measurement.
{"series": "Fluorite oxides with 2 In on cation sites and 1 anion vacancy, in a cell of 32 formula units, as a (111) film at +2% strain", "what_changes": "the host", "about": "These values are gathered from the members' own records, and the series may have further members that aren't given here. A pair of members is compared in the methods that have both. The methods disagree on it if two put it in opposite orders, each by more than any stated margin, and it's otherwise too close to tell if one is within that margin. Signs are counted likewise. A percentage is null where the mean size is within the margin. Agreement between methods doesn't show that they're right.", "quantities": [{"quantity": "the monoclinic (P2₁/c) phase's energy over that of the polar phase in the film's named orientation, in meV per formula unit"}, {"quantity": "the tetragonal (P4₂/nmc) phase's energy over that of the polar phase in the film's named orientation, in meV per formula unit"}, {"quantity": "the best-oriented polar phase's energy over that of the polar phase in the film's named orientation, in meV per formula unit"}, {"quantity": "the polar phase's gap, in eV", "methods_and_checks": ["DFT, from structures that the learned potential PET-MAD proposed. Each semilocal functional has its own relaxations, and any other method is a single point on those of r²SCAN+rVV10. A film is a bulk cell, strained from its own composition's stress-free polar phase. The gap counts a defect's level. The nearest checks against measurements follow. The HSE06 gap, against a film of Hf0.5Zr0.5O2: 6% too high on 1 value (mark 10%). This met our marks."], "members": [{"member": "HfO2", "r²SCAN+rVV10": 3.99, "r²SCAN": 4.06, "PBEsol": 3.53, "LDA": 3.52, "HSE06": 5.11}, {"member": "ZrO2", "r²SCAN+rVV10": 3.9, "r²SCAN": 3.95, "PBEsol": 3.45, "LDA": 3.45, "HSE06": 5.0}], "agreement": {"margin": 0.03, "all methods": {"on_each_member's_sign": {"agree": 2, "disagree": 0}, "on_each_pair's_order": {"agree": 1, "disagree": 0}}, "r²SCAN against r²SCAN+rVV10": {"on_each_member's_sign": {"agree": 2, "disagree": 0}, "on_each_pair's_order": {"agree": 1, "disagree": 0}, "mean_difference": 0.06, "mean_absolute_difference_as_percent_of_the_mean_size": 1.5, "mean_absolute_difference_in_changes_between_members_as_percent_of_their_mean_size": 22.2}, "PBEsol against r²SCAN+rVV10": {"on_each_member's_sign": {"agree": 2, "disagree": 0}, "on_each_pair's_order": {"agree": 1, "disagree": 0}, "mean_difference": -0.455, "mean_absolute_difference_as_percent_of_the_mean_size": 11.5, "mean_absolute_difference_in_changes_between_members_as_percent_of_their_mean_size": 11.1}, "LDA against r²SCAN+rVV10": {"on_each_member's_sign": {"agree": 2, "disagree": 0}, "on_each_pair's_order": {"agree": 1, "disagree": 0}, "mean_difference": -0.46, "mean_absolute_difference_as_percent_of_the_mean_size": 11.7, "mean_absolute_difference_in_changes_between_members_as_percent_of_their_mean_size": 22.2}, "HSE06 against r²SCAN+rVV10": {"on_each_member's_sign": {"agree": 2, "disagree": 0}, "on_each_pair's_order": {"agree": 1, "disagree": 0}, "mean_difference": 1.11, "mean_absolute_difference_as_percent_of_the_mean_size": 28.1, "mean_absolute_difference_in_changes_between_members_as_percent_of_their_mean_size": 22.2}}}, {"quantity": "the barrier to uniform reversal by the tetragonal structure, in meV per formula unit"}, {"quantity": "the barrier to uniform reversal across the cation planes, in meV per formula unit"}, {"quantity": "the barrier on the lowest free path found, in meV per formula unit"}, {"quantity": "the polarisation that reverses by the tetragonal structure, in μC/cm²", "methods_and_checks": ["DFT, from structures that the learned potential PET-MAD proposed. Each semilocal functional has its own relaxations, and any other method is a single point on those of r²SCAN+rVV10. A film is a bulk cell, strained from its own composition's stress-free polar phase. The nearest checks against measurements follow, for r²SCAN+rVV10. The polarisation by the tetragonal route, against spontaneous ones inferred from Y-doped HfO2 films: 12% off on 3 values (mark 20%). This met our marks. That polarisation, against √3 times the remanent one of (111) HfO2 films with Ce, Y or Zr: 2.1 times as large on 5 values (mark 20%); the changes are 46% off; 2 of 2 go the right way. This missed our marks. A remanent value counts only the part of a film that is polar and switches."], "members": [{"member": "HfO2", "r²SCAN+rVV10": 45.5, "r²SCAN": 43.3, "PBEsol": 45.9, "LDA": 48.5}, {"member": "ZrO2", "r²SCAN+rVV10": 44.2, "r²SCAN": 41.8, "PBEsol": 45.0, "LDA": 47.3}], "agreement": {"margin": 0.3, "all methods": {"on_each_member's_sign": {"agree": 2, "disagree": 0}, "on_each_pair's_order": {"agree": 1, "disagree": 0}}, "r²SCAN against r²SCAN+rVV10": {"on_each_member's_sign": {"agree": 2, "disagree": 0}, "on_each_pair's_order": {"agree": 1, "disagree": 0}, "mean_difference": -2.3, "mean_absolute_difference_as_percent_of_the_mean_size": 5.1, "mean_absolute_difference_in_changes_between_members_as_percent_of_their_mean_size": 15.4}, "PBEsol against r²SCAN+rVV10": {"on_each_member's_sign": {"agree": 2, "disagree": 0}, "on_each_pair's_order": {"agree": 1, "disagree": 0}, "mean_difference": 0.6, "mean_absolute_difference_as_percent_of_the_mean_size": 1.3, "mean_absolute_difference_in_changes_between_members_as_percent_of_their_mean_size": 30.8}, "LDA against r²SCAN+rVV10": {"on_each_member's_sign": {"agree": 2, "disagree": 0}, "on_each_pair's_order": {"agree": 1, "disagree": 0}, "mean_difference": 3.05, "mean_absolute_difference_as_percent_of_the_mean_size": 6.8, "mean_absolute_difference_in_changes_between_members_as_percent_of_their_mean_size": 7.7}}}, {"quantity": "the polarisation that reverses across the cation planes, in μC/cm²", "methods_and_checks": ["DFT, from structures that the learned potential PET-MAD proposed. Each semilocal functional has its own relaxations, and any other method is a single point on those of r²SCAN+rVV10. A film is a bulk cell, strained from its own composition's stress-free polar phase. The nearest checks against measurements follow, for r²SCAN+rVV10. The polarisation by the tetragonal route, against spontaneous ones inferred from Y-doped HfO2 films: 12% off on 3 values (mark 20%). This met our marks. That polarisation, against √3 times the remanent one of (111) HfO2 films with Ce, Y or Zr: 2.1 times as large on 5 values (mark 20%); the changes are 46% off; 2 of 2 go the right way. This missed our marks. A remanent value counts only the part of a film that is polar and switches."], "members": [{"member": "HfO2", "r²SCAN+rVV10": 71.3, "r²SCAN": 72.8, "PBEsol": 71.0, "LDA": 70.4}, {"member": "ZrO2", "r²SCAN+rVV10": 71.3, "r²SCAN": 73.0, "PBEsol": 70.8, "LDA": 70.5}], "agreement": {"margin": 0.3, "all methods": {"on_each_member's_sign": {"agree": 2, "disagree": 0}, "on_each_pair's_order": {"agree": 0, "disagree": 0, "too_close_to_tell": 1}}, "r²SCAN against r²SCAN+rVV10": {"on_each_member's_sign": {"agree": 2, "disagree": 0}, "on_each_pair's_order": {"agree": 0, "disagree": 0, "too_close_to_tell": 1}, "mean_difference": 1.6, "mean_absolute_difference_as_percent_of_the_mean_size": 2.2, "mean_absolute_difference_in_changes_between_members_as_percent_of_their_mean_size": null}, "PBEsol against r²SCAN+rVV10": {"on_each_member's_sign": {"agree": 2, "disagree": 0}, "on_each_pair's_order": {"agree": 0, "disagree": 0, "too_close_to_tell": 1}, "mean_difference": -0.4, "mean_absolute_difference_as_percent_of_the_mean_size": 0.6, "mean_absolute_difference_in_changes_between_members_as_percent_of_their_mean_size": null}, "LDA against r²SCAN+rVV10": {"on_each_member's_sign": {"agree": 2, "disagree": 0}, "on_each_pair's_order": {"agree": 0, "disagree": 0, "too_close_to_tell": 1}, "mean_difference": -0.85, "mean_absolute_difference_as_percent_of_the_mean_size": 1.2, "mean_absolute_difference_in_changes_between_members_as_percent_of_their_mean_size": null}}}]}